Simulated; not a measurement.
{"film": "amorphous In–Zn oxide (In:Zn = 1:5)", "defect": "one added H", "method": "Plane-wave PAW DFT in VASP 6.6.1, with the potentials In_d, Ga_d_GW, Zn, O and H, at 450 eV, in a periodic amorphous cell of about 72 metal atoms, made self-consistent at the one k-point (¼, ¼, ¼). Each run begins with a rough one in PBEsol, which in a charged cell gives a BRMIX warning, as it starts from neutral atoms. Every run is a single point at a structure that r²SCAN relaxed in our DFT code, in a cell that a learned potential had quenched. A defect's structure is a minimum from a search about one site. It needn't be the lowest there, nor its charge the stable one. The cell has one defect for about 100 O, and a uniform background cancels any charge. Its O are matched to the perfect film's by the least movement, which also names any vacant site, and a distance from the defect is from the nearest of that site and its H. r²SCAN and LAK are meta-GGAs, and HSE06 is a screened hybrid. A shift is a core electron's binding energy, as XPS sees it, less its element's mean in the perfect cell. An initial-state shift has no hole, and is that of the depth of r²SCAN's 1s level, for the metals too. A shift with the hole comes from the cost in total energy of taking an electron from one atom's O 1s, In 3d, Ga 2p or Zn 2p shell and out of the cell, while the valence electrons relax, without spin, and the atoms and the other core electrons are held. That cost less the 1s level's depth is set against its mean over eight O, or two atoms of that metal, drawn at random from the perfect cell, and the difference is added to the initial-state shift. A defect's cell is aligned with the perfect one on the levels of the half of the atoms that lie furthest from the defect. The atoms described are any hydroxyl's O, the nearest metal to any H on metal and, where electrons are trapped, the nearby metal or pair of metals whose spheres gain most s electrons in r²SCAN. Beside an H, those must also match the metals that hold the electrons in our DFT code. If that leaves no O or no metal, the most changed one is added, which is that within 4 Å whose 1s level the defect moves most, up or down. In, Ga and Zn count as bonded to O within 2.65, 2.35 and 2.5 Å, and to H within 2.45, 2.2 and 2.25, and H to O within 1.3.", "film's_making": "The film is modelled by 6 cubic, periodic and stoichiometric cells of 150 atoms, with no surface and no hydrogen of their own. A learned potential cooled each from a melt, at 30 K/ps from 1,900 to 700 K, at no pressure. Most compositions were cooled more slowly, but those like this one then tend to crystallise. 2 more of this film's cells were dropped for beginning to crystallise. r²SCAN relaxed the cells to zero pressure, though a cube keeps a shear stress of about 1 GPa, and aged them: it put a vacancy (neutral, and +2) or a proton at each O, or a hydride beside each metal atom, relaxed, undid that and relaxed again, and kept any form that was over 0.04 eV lower with no O–O or metal–metal bond. A wider search can still find lower ones. A sputtered or ALD film isn't made so, and its structure may differ.", "known_errors": "An initial-state shift can have the wrong sign beside a defect: in our first 450 or so defects, r²SCAN's hole added 0.4 to 1.0 eV at a hydroxyl, and took 0.3 to 1.0 eV from a metal with trapped electrons, 0.2 ± 0.1 from a hydride's metal and 0.1 ± 0.2 from an O beside a vacancy. Beside a charged defect that was alone, with no free carriers, the shifts would be roughly 0.2 eV higher for each positive charge and lower for each negative one, which can be 100% of them, and that isn't added. The few drawn atoms leave the zero of the shifts with a hole unsure by about 0.04 eV, or 8% of a shift of 0.5 eV. In five defects' cells, a cutoff of 600 eV or four k-points moved r²SCAN's shifts by at most 0.01 eV, or 2% of their mean size. Between gases, such shifts were within about 5% of those of PySCF with all electrons, though each metal had only two or three gases. No larger cell was tried, and no second code has repeated a film.", "lab_check": "Against hydroxyls' measured O 1s shifts in eight crystalline hydroxides and oxyhydroxides, r²SCAN's were 14% (0.16 eV) off on average, mostly too small, which passes our bar of 25%. LAK's and HSE06's were 12% off. In amorphous InGaZnO₄, ZnGa₂O₄ and ZnAl₂O₄, seven separations of O 1s from a metal's line, less the same in that metal's own oxide, were 92% (0.23 eV) off in r²SCAN, which misses that bar, though the sources themselves scatter by 0.1 to 0.3 eV. The shifts of metal–metal bonds in GaSe and InSe had the right sign and were 33% too small, but are too few for a test. No shift at a vacancy or a hydride was checked.", "series": "XPS shifts: added H atoms in amorphous In–Zn oxide (In:Zn = 1:5)", "cell": {"name": "cell 5, site 104", "atoms_with_no_defect": "In12 Zn60 O78", "side_Å": 12.18, "film's_density_g/cm³": 5.92}, "charge": "−1", "hydrogen_is": "H on metal", "atoms_within_4_Å_of_the_defect_or_described_below,_by_their_numbers_in_this_cell,_xyz_in_Å": "H 150: 0.00 0.00 0.00; Zn 17: 1.30 -0.95 -0.58; In 0: -1.48 -0.38 1.07; O 126: -2.28 -0.50 -0.88; O 111: 2.18 -0.59 1.07; O 90: 1.38 2.11 -0.63; Zn 60: -0.79 2.52 -0.66; Zn 37: 2.15 1.44 1.02; O 104: -0.59 2.33 1.49; O 80: -0.36 -0.55 2.87; Zn 58: 1.10 1.35 -2.40; O 94: 0.71 -2.75 -0.93; O 76: 1.54 -0.58 -2.55; Zn 21: -1.76 0.20 -2.64; Zn 19: 1.27 -1.61 2.49; O 123: -1.69 -2.54 1.11; O 100: -0.78 1.92 -2.54; Zn 16: 0.18 1.38 3.06; Zn 62: -2.21 -2.51 -0.93; Zn 18: 0.38 -2.07 -2.88; O 115: -2.76 2.33 -0.38; Zn 23: -0.08 -3.68 0.66; O 85: -3.04 0.59 2.11", "about_this_form": ["This form came from a search for H on metal, which usually isn't the lowest at this charge: in r²SCAN a hydroxyl beside a metal–metal bond is often lower.", "The film doesn't go back once this defect is undone, so its changes include a lasting rearrangement."], "atoms": [{"line": "O 1s of atom 126", "is": "the most changed O within 4 Å", "neighbours_(and_how_many_O_each_metal_has)": "Zn at 1.96 Å (4 O), Zn at 2.01 Å (5 O), Zn at 2.06 Å (5 O), In at 2.11 Å (4 O)", "from_the_defect_Å": 2.49, "in_the_perfect_film": "Zn at 1.98 Å (4 O), Zn at 2.09 Å (5 O), Zn at 2.09 Å (4 O), In at 2.10 Å (5 O)", "moved_from_there_Å": 1.36, "initial-state_shift_in_r²SCAN_eV": -0.4, "of_which_the_change_from_the_perfect_film_eV": -0.48, "shift_with_the_hole_eV": {"r²SCAN": -0.45, "LAK": -0.47, "HSE06": -0.47}}, {"line": "Zn 2p of atom 17", "is": "the nearest metal to an H on metal", "neighbours": "O at 1.91, 1.93 and 2.02 Å; H at 1.71 Å; nearest metal Zn at 2.72 Å", "from_the_defect_Å": 1.71, "in_the_perfect_film": "O at 1.89, 1.96, 2.02 and 2.09 Å; nearest metal Zn at 2.64 Å", "moved_from_there_Å": 0.23, "initial-state_shift_in_r²SCAN_eV": 0.45, "of_which_the_change_from_the_perfect_film_eV": 0.43, "shift_with_the_hole_eV": {"r²SCAN": 0.12, "LAK": 0.07, "HSE06": 0.12}}], "other_atoms_within_4_Å": {"columns": "the atom (and its neighbours), its distance from the defect in Å, its initial-state shift in r²SCAN, and the change in that from the perfect film, in eV", "rows": ["In 0 (4 O and 1 H, was 5 O) 1.87 0.05 -0.21", "O 111 (Zn4) 2.50 -0.06 -0.12", "O 90 (Zn4) 2.60 -0.15 -0.03", "Zn 60 (5 O) 2.72 -0.33 0.10", "Zn 37 (4 O) 2.78 0.08 0.15", "O 104 (In2Zn2) 2.83 -0.06 0.13", "O 80 (InZn3) 2.94 0.13 0.12", "Zn 58 (4 O) 2.97 -0.21 -0.05", "O 94 (Zn4) 2.99 -0.10 0.21", "O 76 (Zn4) 3.04 0.12 0.13", "Zn 21 (4 O) 3.18 0.14 0.06", "Zn 19 (4 O) 3.22 -0.25 0.04", "O 123 (In2Zn2) 3.25 0.19 0.03", "O 100 (Zn4) 3.28 0.08 0.17", "Zn 16 (4 O) 3.36 -0.11 0.18", "Zn 62 (5 O) 3.47 -0.33 -0.06", "Zn 18 (4 O) 3.57 0.31 0.08", "O 115 (InZn3, was In2Zn2) 3.63 -0.52 -0.32", "Zn 23 (5 O) 3.74 -0.01 -0.14", "O 85 (In2Zn2) 3.74 0.08 0.26"]}, "initial-state_shifts_in_r²SCAN_of_the_cell's_78_O": {"mean_change_from_the_perfect_film_of_the_11_within_4_Å_eV": 0.01, "greatest_eV": {"here": 0.93, "at_the_same_sites_in_the_perfect_film": 0.9}, "number_over_+0.8_eV": {"here": 1, "at_the_same_sites_in_the_perfect_film": 1}}, "rough_addition_to_the_shifts_beside_the_defect_if_it_were_alone,_with_no_background_or_free_carriers,_as_a_point_charge_in_the_film's_calculated_static_permittivity_eV": -0.23, "mean_seconds_for_one_hole_on_16_vCPUs,_with_the_last_two_starting_from_r²SCAN's_orbitals": {"the start in PBEsol": 158, "r²SCAN": 238, "LAK": 282, "HSE06": 1725}, "run_times": ["r²SCAN ground state, with core levels and field gradients, in VASP, 2 runs (150 to 151 atoms): 295 to 380 s each on 16 vCPUs (AMD EPYC, Intel Xeon).", "single points with a core hole in r²SCAN, then LAK, then HSE06, in VASP, 2 runs (151 atoms): 2,384 to 2,424 s each on 16 vCPUs (AMD EPYC, Intel Xeon).", "LAK ground state, with core levels and field gradients, in VASP (151 atoms): 567 s on 16 vCPUs (AMD EPYC).", "HSE06 ground state, with core levels and field gradients, in VASP (151 atoms): 2,535 s on 16 vCPUs (AMD EPYC)."]}